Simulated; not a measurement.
{"formula": "Sc4Ni2Rh", "space_group": "R-3m", "property": "orbital make-up of the electronic states", "method": {"name": "r²SCAN, with Löwdin's projections of the states", "program": "our DFT code", "known_error": "In our tests on 61 crystals, our DFT code and VASP agreed within 0.05 eV on a centre and 1 point on a share nine times in ten, but another choice of orbitals often changes a share by 10 to 60% of itself, and typically moves a centre by 0.1 eV, or by 0.3 for an early metal's d and 0.7 for a metal's p."}, "notes": ["Our DFT code projects the states on free atoms' orbitals, made orthogonal by Löwdin's method, and our own script averages over energy, so counts and shares are approximate.", "A shell's centre is the mean energy of the middle 80% of its filled states, over all its element's atoms, and its marks are the means around their 10% and 90% points. Its count includes its share of the bonds, so a formally empty shell has one too.", "Energies are from the Fermi level, and states are counted down to −12 eV, or −17 for Sc 3d. A shell may have gaps between its marks, so its centre is a mean and needn't be a level. Weight in a distant band can pull a mark far out, and the centre too.", "Densities of states are of both spins, and are converged to about 5%, except beside narrow peaks and in dips. Those at the Fermi level are averaged over about 0.1 eV, so beside a steep edge they take in its tail.", "The rest of the states lies in shells that aren't named, such as most elements' outer s, or in no orbital, as between the atoms. Most metals' empty p shells aren't projected on, so their neighbours' counts and shares take in part of that weight.", "The d shell of Sc is wide enough to take in part of the neighbours' states, so its weight in the filled states and at the Fermi level can be too high."], "values": {"filled_shells": {"Sc 3d": {"electrons_per_atom": 1.9, "centre_eV": -1.98, "lower_mark_eV": -3.8, "upper_mark_eV": -0.4}, "Ni 3d": {"electrons_per_atom": 8.9, "centre_eV": -2.2, "lower_mark_eV": -3.0, "upper_mark_eV": -1.7}, "Rh 4d": {"electrons_per_atom": 8.4, "centre_eV": -2.97, "lower_mark_eV": -3.9, "upper_mark_eV": -1.7}}, "states_at_the_fermi_level_per_eV_per_atom": 0.49, "mean_states_per_eV_per_atom_in_ranges_from_the_fermi_level": {"−1.5 to 0 eV": 0.55, "−0.3 to 0 eV": 0.5, "0 to 0.3 eV": 0.59, "0 to 1.5 eV": 0.99}, "shares_at_the_fermi_level_percent": {"Sc 3d": 50, "Ni 3d": 15, "Rh 4d": 3, "the rest": 32}, "states_at_the_fermi_level_per_eV_per_atom_of_its_element": {"Sc 3d": 0.43, "Ni 3d": 0.26, "Rh 4d": 0.1}}, "structure": {"cell": {"a": 4.45, "c": 21.792}, "sites": [["Sc", "6c", 0, 0, 0.1267], ["Sc", "6c", 0, 0, 0.3782], ["Ni", "6c", 0, 0, 0.2534], ["Rh", "3a", 0, 0, 0]], "relaxed_in": "r²SCAN", "starting_structure": "a calculated one from the Alexandria database"}, "ground_state": {"method": "r²SCAN", "program": "our DFT code", "energy_above_hull_meV_per_atom": 36, "magnetic_order": "none"}, "notes_on_the_results": {"notes": ["Within 1.5 eV of the Fermi level the density of states, per eV and atom and averaged over about 0.1 eV, is highest (1.77) at the upper end of that range. Within 1.5 eV of the Fermi level it is lowest (0.36) at −0.90 eV."]}, "run_times": {"this_property": ["Our DFT code, r²SCAN single point with density of states (7 atoms, 9×9×9 k-mesh, 17×17×17 k-mesh for the density of states): 23 s on 16 vCPUs (AMD EPYC)."]}}